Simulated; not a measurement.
{"formula": "MgCoSn4", "space_group": "P4/mmm", "property": "a calculation that gave no result", "of": {"calculation": "the spins' linear response", "settings": {"transition": "Néel", "functional": "r2SCAN"}}, "method": {"name": "the spins' linear response, for the crystal as relaxed in r²SCAN", "program": "dft"}, "notes": ["The remaining notes are on the crystal's structure and ground state.", "r²SCAN puts the magnetic metals Cr, Fe and Co too low in energy beside many of their compounds, so one that has been made can seem unstable, most of all where that element is among its competing phases. r²SCAN puts grey tin, the reference for Sn, about 0.1 eV per atom too far below white tin, the metal (against the real difference in Mehl et al., arXiv:2010.07168). So a metal's formation energy can be about 0.1 eV too high for each Sn atom, as our fit to measured intermetallics also finds, with a wide scatter. That changes its energy above the hull only where elemental Sn is a competing phase."], "caution": "The crystal's structure or ground state is in some doubt; see the notes after the results.", "structure": {"cell": {"a": 4.398, "c": 7.382}, "sites": [["Mg", "1a", 0, 0, 0], ["Co", "1d", 0.5, 0.5, 0.5], ["Sn", "4i", 0, 0.5, 0.2928]], "relaxed_in": "r²SCAN", "starting_structure": "a calculated one from the Open Quantum Materials Database"}, "ground_state": {"method": "r²SCAN", "program": "dft", "energy_above_hull_meV_per_atom": 121, "magnetic_order": "antiferromagnetic", "kind_of_order_is_decided_in_this_method": false}, "notes_on_the_results": {"notes": ["The calculation in r²SCAN gave no ordering temperature. In this calculation the moments die, so there is nothing to couple.", "The remaining notes are on the crystal's structure and ground state.", "The magnetic order is undecided, since the lowest states are too close to rank with confidence. Only some starts reach its moments, and DFT often gives such a metal moments that the real one lacks, so this one's may not be real."]}, "run_times": {"this_calculation": ["r²SCAN single point (12 atoms, 75 k-points, spin-polarised, light settings): 21 s on 4 vCPUs (Intel Xeon)."]}}